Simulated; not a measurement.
{"material": "amorphous Al₈₁Nb₁₉ oxide", "family": "amorphous high-κ oxides", "design": {"base": "Al", "second": "Nb", "second_percent": 19, "third": null, "third_percent": 0, "fourth": null, "fourth_percent": 0, "nitrogen": 0}, "nominal_atomic_percent": {"Al": 30.11, "Nb": 7.06, "O": 62.83}, "method": "One cell of this glass, which learned potentials quenched from the melt and DFT then relaxed. One cell's values scatter about the glass's. Springs kept the hot anions from pairing. So fast a quench leaves more disorder than a real glass has, and the composition may really crystallise or unmix. VASP then calculated the cells in r²SCAN+rVV10 at one k-point, without spin. A cell counts as relaxed if no force is over 0.15 eV/Å. A learned potential proposes how the ions follow a strain or a field, and directions in which it slides are pinned. That can leave one cell's modulus a fifth too high. The moduli are Voigt's averages, an upper bound. Neighbours are counted within 1.32 times the cation's usual distance to its three nearest anions, and their means are over the cations. The mean bond length averages each kind of bond's median. The formation energy is from the elements' crystals and molecules, whose runs had their own cutoff and k-meshes, with no correction. The electrons' responses are plain r²SCAN's. The spectrum is of independent electrons on a finer mesh, with the empty bands raised by HSE06's shift. Tauc's line is fitted where α is 30,000 to 200,000 per cm, and no gap is given where it ends well below the cells' lowest transitions. The index is at 633 nm, from ε∞ in a finite field, with that spectrum's dispersion.", "check_against_measurements": {"summary": "Against measurements on dense films and bulk glasses of oxides and oxynitrides, this method's mean error, and its root-mean-square error in a change, were: density 1% low and 5% (45 cases); Young's modulus 18% low and 21% (29 cases); index 1% high and 3% (34 cases); dielectric constant κ 3% low and 37% (76 cases); Tauc gap 13% low and 23% (31 cases, and 1 with no value). Over amorphous materials of all sorts, they were 1% high and 2% for 50 bond lengths, and 1% high and 13% for 53 coordination numbers. No formation energy or thermal conductivity was compared.", "properties": {"density": {"bar": "met", "least_change_taken_as_resolved": "12%"}, "Young's modulus": {"bar": "missed, with an error in a change of 21% (23% among films), against a bar of 11% and 64% for predicting no change", "least_change_taken_as_resolved": "26%"}, "refractive index": {"bar": "missed, with an error in a change of 4.1% among films, against a bar of 3.5% and 19% for predicting no change", "least_change_taken_as_resolved": "7%"}, "dielectric constant κ": {"bar": "missed, with an error in a change of 37% (45% among films), against a bar of 15% and 90% for predicting no change", "least_change_taken_as_resolved": "57%"}, "Tauc gap": {"bar": "missed, with an error in a change of 23%, against a bar of 9% and 39% for predicting no change", "least_change_taken_as_resolved": "26%"}, "mean bond length": {"bar": "missed, with an error in a change of 2.7% among films, against a bar of 2% and 22% for predicting no change", "least_change_taken_as_resolved": "4%"}, "mean coordination number": {"bar": "missed, with an error in a change of 13% (15% among films), against a bar of 10% and 69% for predicting no change", "least_change_taken_as_resolved": "17%"}}}, "atoms_in_the_cell": {"Al": 29, "Nb": 7, "O": 61}, "density_g_per_cm3": 3.746, "youngs_modulus_gpa": 143.666, "mean_coordination": 4.75, "mean_bond_length_angstrom": 1.854, "formation_energy_ev_per_atom": -3.14, "static_dielectric_constant": 12.004, "refractive_index": 1.843, "tauc_gap_ev": 4.259, "bulk_modulus_gpa": 123.761, "shear_modulus_gpa": 54.98, "electronic_dielectric_constant": 3.302, "hse06_gap_between_levels_at_gamma_ev": 4.218, "failures": [], "structure_from_the_learned_potential": {"cubic_cell_side_angstrom": 10.228, "positions_angstrom": {"Al": [[7.793, 0.481, 4.524], [3.926, 9.536, 8.733], [1.533, 4.371, 4.474], [8.759, 7.713, 8.058], [7.912, 7.388, 4.76], [6.574, 5.818, 7.172], [0.378, 5.833, 9.702], [1.962, 6.866, 2.868], [6.23, 8.858, 6.684], [2.997, 7.425, 0.275], [0.23, 8.59, 0.768], [6.996, 2.497, 9.168], [7.544, 5.094, 0.493], [9.752, 1.794, 2.555], [8.514, 0.62, 7.377], [2.776, 9.805, 5.913], [6.619, 2.229, 2.028], [5.843, 7.51, 9.577], [6.83, 2.977, 6.039], [5.215, 6.6, 2.228], [1.373, 1.469, 0.239], [0.351, 9.552, 3.505], [7.881, 4.412, 3.395], [9.364, 5.067, 6.865], [1.015, 9.991, 8.282], [4.365, 1.947, 10.123], [2.75, 1.556, 2.691], [4.614, 1.604, 6.928], [0.118, 4.285, 1.826]], "Nb": [[1.184, 2.471, 7.005], [3.432, 4.846, 8.656], [5.189, 9.64, 4.032], [4.584, 3.697, 3.985], [3.85, 6.547, 5.834], [8.023, 9.97, 0.401], [0.534, 7.518, 5.75]], "O": [[3.211, 4.886, 5.033], [2.725, 3.141, 3.472], [2.944, 1.279, 6.255], [9.026, 8.489, 9.709], [0.416, 5.481, 5.595], [9.438, 3.521, 3.153], [8.723, 6.904, 6.308], [4.861, 5.339, 7.188], [0.413, 2.703, 1.092], [0.921, 2.892, 5.227], [7.133, 6.809, 8.528], [6.113, 7.102, 5.956], [1.135, 8.325, 2.35], [4.983, 2.86, 5.641], [7.636, 4.544, 6.519], [1.224, 7.287, 0.032], [2.665, 3.704, 7.388], [5.4, 0.15, 6.06], [3.674, 0.31, 3.542], [2.631, 6.64, 7.125], [10.037, 3.565, 7.569], [4.324, 1.003, 8.639], [5.164, 5.434, 3.532], [1.672, 1.575, 8.755], [2.152, 7.028, 4.603], [7.877, 6.09, 3.649], [7.176, 9.054, 4.867], [6.163, 2.396, 7.632], [1.114, 0.828, 2.601], [8.234, 1.415, 1.589], [3.431, 6.754, 1.87], [3.006, 1.6, 0.937], [6.486, 9.042, 0.275], [1.202, 5.249, 2.844], [3.993, 8.517, 5.358], [1.847, 4.891, 9.684], [9.42, 5.351, 0.745], [4.34, 3.645, 9.657], [4.913, 2.633, 2.491], [1.313, 9.358, 5.08], [6.305, 6.402, 0.831], [5.436, 8.192, 2.965], [9.357, 0.625, 3.887], [7.866, 1.484, 5.972], [7.834, 9.218, 7.4], [5.252, 8.556, 8.151], [8.179, 1.106, 9.063], [4.186, 6.544, 9.514], [6.848, 3.311, 4.246], [0.722, 10.056, 10.097], [0.218, 8.411, 7.434], [3.539, 9.023, 0.083], [0.014, 0.738, 7.154], [9.117, 9.258, 1.791], [7.389, 4.149, 9.31], [2.555, 9.357, 7.646], [7.206, 3.967, 1.811], [9.614, 8.106, 4.363], [6.459, 0.752, 3.353], [9.665, 6.084, 8.314], [6.072, 1.786, 0.336]]}}, "structure_relaxed_by_dft": {"cubic_cell_side_angstrom": 10.221, "positions_angstrom": {"Al": [[7.781, 0.484, 4.517], [3.925, 9.532, 8.734], [1.536, 4.365, 4.473], [8.752, 7.708, 8.057], [7.899, 7.384, 4.76], [6.57, 5.813, 7.168], [0.38, 5.83, 9.693], [1.96, 6.855, 2.858], [6.224, 8.853, 6.677], [2.995, 7.422, 0.272], [0.219, 8.576, 0.771], [7.004, 2.494, 9.161], [7.549, 5.096, 0.496], [9.753, 1.79, 2.565], [8.515, 0.618, 7.362], [2.779, 9.799, 5.912], [6.611, 2.229, 2.029], [5.846, 7.506, 9.57], [6.819, 2.976, 6.032], [5.213, 6.593, 2.228], [1.36, 1.464, 0.238], [0.344, 9.537, 3.501], [7.866, 4.414, 3.394], [9.362, 5.059, 6.863], [1.014, 9.984, 8.283], [4.366, 1.938, 10.134], [2.743, 1.555, 2.682], [4.613, 1.605, 6.927], [0.118, 4.279, 1.828]], "Nb": [[1.189, 2.461, 6.987], [3.447, 4.83, 8.66], [5.18, 9.635, 4.027], [4.577, 3.691, 3.977], [3.838, 6.542, 5.83], [8.011, 9.974, 0.404], [0.535, 7.516, 5.756]], "O": [[3.204, 4.87, 5.041], [2.721, 3.138, 3.472], [2.941, 1.282, 6.246], [9.011, 8.476, 9.711], [0.425, 5.479, 5.598], [9.421, 3.519, 3.154], [8.73, 6.903, 6.299], [4.857, 5.334, 7.183], [0.413, 2.7, 1.097], [0.908, 2.889, 5.211], [7.13, 6.81, 8.516], [6.127, 7.098, 5.952], [1.125, 8.311, 2.35], [4.97, 2.856, 5.638], [7.633, 4.541, 6.512], [1.226, 7.288, 0.027], [2.664, 3.692, 7.389], [5.392, 0.153, 6.049], [3.672, 0.323, 3.543], [2.622, 6.664, 7.119], [10.041, 3.562, 7.565], [4.319, 1.007, 8.636], [5.156, 5.429, 3.532], [1.659, 1.566, 8.747], [2.163, 7.023, 4.586], [7.863, 6.096, 3.636], [7.16, 9.05, 4.856], [6.164, 2.394, 7.629], [1.113, 0.816, 2.601], [8.233, 1.414, 1.595], [3.426, 6.739, 1.863], [2.992, 1.593, 0.931], [6.475, 9.034, 0.263], [1.203, 5.24, 2.843], [4.004, 8.514, 5.371], [1.853, 4.901, 9.67], [9.417, 5.35, 0.747], [4.351, 3.636, 9.672], [4.898, 2.636, 2.463], [1.319, 9.339, 5.073], [6.304, 6.396, 0.83], [5.411, 8.189, 2.949], [9.349, 0.617, 3.89], [7.859, 1.486, 5.964], [7.832, 9.212, 7.386], [5.249, 8.556, 8.144], [8.186, 1.109, 9.044], [4.186, 6.549, 9.5], [6.831, 3.313, 4.242], [0.705, 10.046, 10.097], [0.217, 8.407, 7.441], [3.544, 9.023, 0.095], [0.022, 0.726, 7.132], [9.106, 9.252, 1.794], [7.401, 4.142, 9.312], [2.557, 9.356, 7.642], [7.2, 3.964, 1.809], [9.604, 8.099, 4.362], [6.45, 0.765, 3.347], [9.659, 6.08, 8.307], [6.082, 1.765, 0.332]]}}, "run_times": ["melt and quench on the learned potential PET-MAD-S 1.6 (with VASP's single points, to correct its pressure), 6 runs (97 to 102 atoms): 5,188 to 11,031 s each on 4 vCPUs (AMD EPYC).", "r²SCAN+rVV10 relaxation in VASP, 6 runs (97 to 102 atoms): 306 to 695 s each on 16 vCPUs (AMD EPYC, Intel Xeon).", "r²SCAN response to a field in VASP, 4 runs (97 to 102 atoms): 1,203 to 1,740 s each on 16 vCPUs (AMD EPYC, Intel Xeon).", "r²SCAN+rVV10 force constants in VASP, 4 runs (97 to 102 atoms): 361 to 715 s each on 16 vCPUs (AMD EPYC, Intel Xeon).", "r²SCAN+rVV10 elastic constants in VASP, 6 runs (97 to 102 atoms): 620 to 3,235 s each on 16 vCPUs (AMD EPYC, Intel Xeon).", "HSE06 levels in VASP, 4 runs (97 to 102 atoms): 117 to 193 s each on 16 vCPUs (AMD EPYC).", "r²SCAN optical spectrum in VASP, 4 runs (97 to 102 atoms): 390 to 905 s each on 16 vCPUs (AMD EPYC, Intel Xeon)."]}